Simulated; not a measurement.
{"formula": "Nb2Co5GaB2", "space_group": "P4/mbm", "property": "plasma frequency and Fermi velocity", "method": {"name": "r²SCAN", "program": "The DFT code and BoltzTraP2 26.3.1", "known_error": "In our tests on 28 metals, its plasma frequencies missed the measured ones by 13% in the median and were mostly too high, most of all in the magnets Fe and FeSn, at 1.7 and 2.6 times the measured."}, "notes": ["BoltzTraP2 interpolated the bands from 4158 irreducible k-points. The sums over the Fermi surface are at 300 K, without spin–orbit coupling. The plasma frequency is Drude's, unscreened. All electrons are taken to have one mean free path λ, which isn't calculated. Correlations that make electrons heavier are left out.", "These are the figures of the magnetic order that is given, and can change much with that order.", "The remaining notes are on the crystal's structure and ground state.", "r²SCAN puts the magnetic metals Cr, Fe and Co too low in energy beside many of their compounds, so one that has been made can seem unstable, most of all where that element is among its competing phases.", "r²SCAN can give a metal moments that are too large, or that the real one lacks, and can choose the wrong order."], "caution": "The crystal's structure or ground state is in some doubt; see the notes after the results.", "values": {"plasma_frequency_eV": 2.74, "rms_fermi_velocity_1e5_m_per_s": 2.37, "resistivity_times_mean_free_path_1e-16_ohm_m2": 17.6, "lowest_plasma_frequency_eV": 2.22, "highest_plasma_frequency_eV": 3.56, "resistivity_times_mean_free_path_along_best_axis_1e-16_ohm_m2": 10.6, "resistivity_times_mean_free_path_along_worst_axis_1e-16_ohm_m2": 26.2, "spin_polarisation_of_current_percent": 65}, "structure": {"cell": {"a": 8.73, "c": 2.878}, "sites": [["Nb", "4g", 0.178, 0.678, 0], ["Co", "2c", 0, 0.5, 0.5], ["Co", "8j", 0.0665, 0.2216, 0.5], ["Ga", "2a", 0, 0, 0], ["B", "4g", 0.3797, 0.8797, 0]], "relaxed_in": "r²SCAN", "starting_structure": "a calculated one from the Alexandria database"}, "ground_state": {"method": "r²SCAN", "program": "dft", "energy_above_hull_meV_per_atom": 24, "magnetic_order": "ferromagnetic", "kind_of_order_is_decided_in_this_method": false}, "notes_on_the_results": {"notes": ["The plasma frequency is 2.22 eV in the ab plane and 3.56 along c, with a root mean square of 2.74.", "The resistivity times λ is 26.2 × 10⁻¹⁶ Ω m² in the ab plane and 10.6 along c, with a harmonic mean of 17.6.", "The mean plasma frequency is 2.49 eV for the majority spin and 1.15 eV for the minority spin, which add in squares. In these sums the two spins have 0.41 and 0.15 states per eV and atom, with root-mean-square velocities of 2.51 and 1.95 × 10⁵ m/s. With one relaxation time, the current's spin polarisation is 65%, in favour of the majority spin.", "The remaining notes are on the crystal's structure and ground state.", "The magnetic order is undecided, since the lowest states are too close to rank with confidence."]}, "run_times": {"this_property": ["r²SCAN single point with band energies, 29 runs (20 atoms, 384 k-points, spin-polarised): from 27 s (bands at 50 k-points) to 96 s (bands at 255 k-points) on 16 vCPUs, summing to 32 min.", "BoltzTraP2, band interpolation and Boltzmann transport, 5 runs (20 atoms): from 4 s (23 bands, 50 irreducible k-points) to 34 s (24 bands, 1,584 irreducible k-points) on 4 vCPUs (AMD EPYC), summing to 56 s.", "BoltzTraP2, band interpolation and Boltzmann transport (20 atoms, 24 bands, 4,158 irreducible k-points): 2.2 min on 32 vCPUs (AMD EPYC).", "Together these used 9.9 vCPU-hours."]}}